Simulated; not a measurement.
{"material": "Au₈Al₃", "family": "alloyed compounds of solder joints and wire bonds", "design": {"compound": "Au8Al3", "pad_additive": "none", "pad_percent": 10, "solder_additive": "none", "solder_percent": 30}, "formula": "Au8Al3", "started_from": "a structure of the plain compound from a list of calculated crystals, which a learned potential may have relaxed", "space_group_of_that_start": "R-3c", "method": "r²SCAN, at 0 K, with the cell and atoms relaxed and without spin–orbit coupling", "check_against_measurements": {"summary": "For plain compounds the change of volume passed its check against diffraction, where differences between two missed by 1.6 percentage points (root mean square, 106 crystals), or 2.1 for those of Fe and Co (19). So did an additive's effect on it in alloys without Fe or Co, missing by 0.8 in 10 series. The heat was compared with calorimetry on 52 crystals, and on 11 additions, whose effects it missed by 3.7 kJ for each mole of atoms, against a bar of 2.5, and the energy above rivals is unchecked.", "properties": {"change of volume": {"bar": "missed, with an error in an additive's effect of 1.01 percentage points in alloys with Fe or Co, the only ones that missed, against a bar of 1 and 1.7 for predicting no change", "least_change_taken_as_resolved": "2.2 percentage points"}, "heat of reaction": {"bar": "missed, with an error in a change of 11 kJ for each mole of atoms, against a bar of 8 and 27 for predicting no change", "least_change_taken_as_resolved": "11.1 kJ/mol of atoms"}}}, "warnings": "The compound is in the lowest of the ordered structures that were tried, which isn't always the one that is known, and it may form only when hot or under pressure. Most measured compounds of Cu, Ni, Fe and Co give out more heat than is calculated, so a positive heat needn't mean that one doesn't form. The rivals are the elements and a list of binary compounds, calculated in the same way, with no solid solutions or ternary compounds. Phonons aren't tested.", "volume_change_on_forming_from_the_solid_elements_percent": -1.98, "heat_of_formation_kJ_per_mole_of_atoms": -26.24, "energy_above_its_rivals_kJ_per_mole_of_atoms": -0.19, "rivals_lowest_mixture_by_shares_of_the_atoms": {"Au2Al": 0.545, "Au4Al": 0.455}, "largest_move_of_an_atom_on_relaxing_angstrom": 0.01, "largest_strain_of_the_cells_shape_percent": 0.3, "passes_the_test_of_stability": true, "test_of_stability": "On relaxing, no atom moves by over 0.6 Å and the cell's shape strains by at most 12%. The crystal also lies at most 5 kJ for each mole of atoms above its rivals, or, if the compound without additives already lies above its own rivals, at most 5 kJ more than that.", "volume_cubic_angstrom_per_atom": 16.756, "density_g_per_cm3": 14.925, "structure_before_relaxing": {"cell_angstrom": [[3.9218, 2.2643, 14.298], [-3.9218, 2.2643, 14.298], [0.0, -4.5285, 14.298]], "symbols": ["Al", "Al", "Al", "Al", "Al", "Al", "Al", "Al", "Al", "Al", "Al", "Al", "Au", "Au", "Au", "Au", "Au", "Au", "Au", "Au", "Au", "Au", "Au", "Au", "Au", "Au", "Au", "Au", "Au", "Au", "Au", "Au", "Au", "Au", "Au", "Au", "Au", "Au", "Au", "Au", "Au", "Au", "Au", "Au"], "fractional_positions": [[0.5, 0.5, 0.5], [-0.0, 0.0, -0.0], [0.65627, 0.65627, 0.65627], [0.84373, 0.84373, 0.84373], [0.34373, 0.34373, 0.34373], [0.15627, 0.15627, 0.15627], [0.25, 0.56627, 0.93373], [0.93373, 0.25, 0.56627], [0.56627, 0.93373, 0.25], [0.75, 0.43373, 0.06627], [0.06627, 0.75, 0.43373], [0.43373, 0.06627, 0.75], [0.71751, 0.71751, 0.71751], [0.78249, 0.78249, 0.78249], [0.28249, 0.28249, 0.28249], [0.21751, 0.21751, 0.21751], [0.43714, 0.43714, 0.43714], [0.06286, 0.06286, 0.06286], [0.56286, 0.56286, 0.56286], [0.93714, 0.93714, 0.93714], [0.5038, 0.14893, 0.79609], [0.79609, 0.5038, 0.14893], [0.14893, 0.79609, 0.5038], [0.9962, 0.70391, 0.35107], [0.35107, 0.99621, 0.70391], [0.70391, 0.35107, 0.9962], [0.4962, 0.85107, 0.20391], [0.20391, 0.4962, 0.85107], [0.85107, 0.20391, 0.4962], [0.00379, 0.29609, 0.64893], [0.64893, 0.00379, 0.29609], [0.29609, 0.64893, 0.0038], [0.85277, 0.1151, 0.37499], [0.37499, 0.85277, 0.1151], [0.1151, 0.37499, 0.85277], [0.64723, 0.12501, 0.3849], [0.3849, 0.64723, 0.12501], [0.12501, 0.3849, 0.64723], [0.14723, 0.8849, 0.62501], [0.62501, 0.14723, 0.8849], [0.8849, 0.62501, 0.14723], [0.35277, 0.87499, 0.6151], [0.6151, 0.35277, 0.87499], [0.87499, 0.6151, 0.35277]]}, "structure_after_relaxing": {"cell_angstrom": [[3.8847, 2.2428, 14.1035], [-3.8847, 2.2428, 14.1035], [0.0, -4.4857, 14.1035]], "symbols": ["Al", "Al", "Al", "Al", "Al", "Al", "Al", "Al", "Al", "Al", "Al", "Al", "Au", "Au", "Au", "Au", "Au", "Au", "Au", "Au", "Au", "Au", "Au", "Au", "Au", "Au", "Au", "Au", "Au", "Au", "Au", "Au", "Au", "Au", "Au", "Au", "Au", "Au", "Au", "Au", "Au", "Au", "Au", "Au"], "fractional_positions": [[0.5, 0.5, 0.5], [0.0, 0.0, 0.0], [0.65635, 0.65635, 0.65635], [0.84365, 0.84365, 0.84365], [0.34365, 0.34365, 0.34365], [0.15635, 0.15635, 0.15635], [0.25, 0.56669, 0.93331], [0.93331, 0.25, 0.56669], [0.56669, 0.93331, 0.25], [0.75, 0.43331, 0.06669], [0.06669, 0.75, 0.43331], [0.43331, 0.06669, 0.75], [0.71751, 0.71751, 0.71751], [0.78249, 0.78249, 0.78249], [0.28249, 0.28249, 0.28249], [0.21751, 0.21751, 0.21751], [0.43722, 0.43722, 0.43722], [0.06278, 0.06278, 0.06278], [0.56278, 0.56278, 0.56278], [0.93722, 0.93722, 0.93722], [0.50276, 0.14984, 0.79644], [0.79644, 0.50276, 0.14984], [0.14984, 0.79644, 0.50276], [0.99724, 0.70356, 0.35016], [0.35016, 0.99724, 0.70356], [0.70356, 0.35016, 0.99724], [0.49724, 0.85016, 0.20356], [0.20356, 0.49724, 0.85016], [0.85016, 0.20356, 0.49724], [0.00276, 0.29644, 0.64984], [0.64984, 0.00276, 0.29644], [0.29644, 0.64984, 0.00276], [0.85395, 0.11448, 0.37428], [0.37428, 0.85395, 0.11448], [0.11448, 0.37428, 0.85395], [0.64605, 0.12572, 0.38552], [0.38552, 0.64605, 0.12572], [0.12572, 0.38552, 0.64605], [0.14605, 0.88552, 0.62572], [0.62572, 0.14605, 0.88552], [0.88552, 0.62572, 0.14605], [0.35395, 0.87428, 0.61448], [0.61448, 0.35395, 0.87428], [0.87428, 0.61448, 0.35395]]}, "unused_percentage": "Where the design's additive is \"none\", nothing is added, and the percentage beside it has no effect.", "run_times": ["r²SCAN relaxation of the cell, 2 runs (44 atoms): 277 to 320 s each on 16 vCPUs (AMD EPYC, Intel Xeon).", "r²SCAN bands in the DFT code (44 atoms): 75 s on 16 vCPUs (Intel Xeon)."]}